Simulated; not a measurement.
{"formula": "LiMn2O2(PO4)2", "space_group": "P1", "property": "orbital make-up of the electronic states", "method": {"name": "r²SCAN+U (U = 1.7 eV on Mn), with Löwdin's projections of the states", "program": "our DFT code", "known_error": "In our tests on eleven compounds of Cr to Ni, VASP's U, which acts on other orbitals than our DFT code's, gave the d states 1 to 9 points more of the valence edge, in one made the lowest empty state another band's, and moved the d states' centre up by up to 0.4 eV and the anion's p down by up to 0.6 in the five where those were compared, while another choice of orbitals often changes a share by 10 to 60% of itself."}, "notes": ["Our DFT code projects the states on free atoms' orbitals, made orthogonal by Löwdin's method, and our own script averages over energy, so counts and shares are approximate.", "A shell's centre is the mean energy of the middle 80% of its filled states, over all its element's atoms, and its marks are the means around their 10% and 90% points. Its count includes its share of the bonds, so a formally empty shell has one too.", "What a shell has below the lowest energy that is counted, as in the 2s bands of N, O and F, is left out, so its count can be short.", "Energies are from the valence-band top, and states are counted down to −12 eV. A shell may have gaps between its marks, so its centre is a mean and needn't be a level. Weight in a distant band can pull a mark far out, and the centre too.", "The U lowers the filled states of the shell that it acts on and raises the empty ones, so these figures depend on its size.", "The shares of the highest filled and the lowest empty state are means over any states that are degenerate with them. Those within 0.3 eV can differ, since a flatter band nearby can outweigh that state.", "The rest of the states lies in shells that aren't named, such as most elements' outer s, or in no orbital, as between the atoms. Most metals' empty p shells aren't projected on, so their neighbours' counts and shares take in part of that weight.", "The remaining notes are on the crystal's structure and ground state.", "In our tests on oxides, the gap in r²SCAN with a U missed measured ones by 0.5 eV on average, and was about as often too wide as too narrow.", "r²SCAN+U can choose the wrong magnetic order, or give one to a crystal that really has none."], "values": {"filled_shells": {"Mn 3d": {"electrons_per_atom": 4.7, "centre_eV": -4.19, "lower_mark_eV": -6.4, "upper_mark_eV": -1.3}, "P 3p": {"electrons_per_atom": 1.0, "centre_eV": -5.42, "lower_mark_eV": -6.8, "upper_mark_eV": -2.4}, "O 2p": {"electrons_per_atom": 4.9, "centre_eV": -3.06, "lower_mark_eV": -6.6, "upper_mark_eV": -0.7}}, "shares_within_0.3_eV_of_the_valence_band_top_percent": {"O 2p": 90, "Mn 3d": 8, "the rest": 2}, "shares_within_0.3_eV_of_the_conduction_band_bottom_percent": {"O 2p": 90, "Mn 3d": 8, "the rest": 2}, "shares_of_the_highest_filled_state_percent": {"O 2p": 84, "Mn 3d": 15, "the rest": 2}, "shares_of_the_lowest_empty_state_percent": {"O 2p": 92, "Mn 3d": 5, "the rest": 3}, "other_spins_edge_below_the_valence_band_top_eV": 0.19, "other_spins_edge_above_the_conduction_band_bottom_eV": 1.62, "top_and_bottom_have_opposite_spins": false}, "structure": {"cell": {"a": 5.07, "b": 5.157, "c": 6.896, "alpha": 106.83, "beta": 107.92, "gamma": 98.84}, "sites": [["Li", "1a", 0, 0, 0], ["Mn", "1a", 0.7361, 0.3673, 0.7988], ["Mn", "1a", 0.7399, 0.3724, 0.2909], ["P", "1a", 0.0603, 0.0167, 0.5546], ["P", "1a", 0.4159, 0.7201, 0.0349], ["O", "1a", 0.0379, 0.7046, 0.4502], ["O", "1a", 0.1033, 0.6087, 0.8695], ["O", "1a", 0.367, 0.1499, 0.7241], ["O", "1a", 0.4306, 0.0316, 0.1467], ["O", "1a", 0.4718, 0.5667, 0.1963], ["O", "1a", 0.6256, 0.4211, 0.5314], ["O", "1a", 0.6331, 0.7036, 0.9199], ["O", "1a", 0.8495, 0.3184, 0.0581], ["O", "1a", 0.8566, 0.0449, 0.6833], ["O", "1a", 0.9908, 0.1515, 0.3801]], "relaxed_in": "r²SCAN+U (U = 1.7 eV on Mn)", "starting_structure": "a calculated one from the Alexandria database"}, "ground_state": {"method": "r²SCAN+U", "program": "our DFT code", "energy_above_hull_meV_per_atom": 67, "magnetic_order": "ferrimagnetic"}, "run_times": {"this_property": ["Our DFT code, r²SCAN+U single point with density of states (15 atoms, 144 k-points, 1,296-point k-mesh for the density of states, spin-polarised): 3.4 min on 16 vCPUs (Intel Xeon)."]}}